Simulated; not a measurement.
{"formula": "Ag2PuO4", "space_group": "Cmmm", "property": "magnetic ordering temperature, exchange couplings and magnons", "method": {"name": "r²SCAN+U (U = 1 eV on Pu) fit to collinear orders' energies, with a classical Monte Carlo", "program": "The DFT code and UppASD 6.0.2", "known_error": "Our tests had too few crystals with such spins to give its error."}, "notes": ["These values belong to the calculated collinear order, which may well not be the real one, and another order would have others.", "The couplings are from the energies of collinear orders, with the relaxed crystal held. 18 runs were made, in cells of up to 28 atoms. The k-meshes have 36 to 72 points. The order's distortion, which is averaged out of the structure, is left out of these runs too. It lowers the calculated order, so the model can understate that order's stability and its ordering temperature.", "The Curie–Weiss temperature is much rougher than an ordering temperature, and can have the wrong sign where couplings compete.", "With the same couplings, quantum spins S would have mean-field and Curie–Weiss temperatures (S + 1)/S times as large as these classical ones.", "With a U the couplings and magnons may still be too strong. Classical spins order too low, which can hide that in the temperature.", "The remaining notes are on the crystal's structure and ground state.", "r²SCAN+U can choose the wrong magnetic order, or give one to a crystal that really has none."], "caution": "Some of these results are doubtful; see the notes after them.", "structure": {"cell": {"a": 6.527, "b": 10.884, "c": 3.635}, "sites": [["Ag", "4e", 0.25, 0.25, 0], ["Pu", "2c", 0.5, 0, 0.5], ["O", "4h", 0.231, 0, 0.5], ["O", "4i", 0, 0.3689, 0]], "relaxed_in": "r²SCAN+U (U = 1 eV on Pu)", "starting_structure": "a calculated one from the Alexandria database"}, "values": {"curie_temperature_K": null}, "ground_state": {"method": "r²SCAN+U", "program": "dft", "energy_above_hull_meV_per_atom": 134, "magnetic_order": "ferromagnetic", "kind_of_order_is_decided_in_this_method": false}, "notes_on_the_results": {"notes": ["Because of the f moments of Pu, none of the figures below is given as a value.", "They are fitted to E = −Σ J e·e over pairs of unit vectors, so a positive J favours parallel spins. There are 6 couplings, out to 7.5 Å, which take in those of longer bonds. The fit misses the energies by 0.00 meV per spin, where those energies span 8.8 meV per spin. The spins are Pu 2.0 μB, by the orders' net moments. Spin–orbit coupling is left out, and the functional describes the f moments of Pu badly, so what follows may be far from the truth.", "The chief couplings in meV, each with the first atom's number of such neighbours: Pu–Pu +4.33 (2 at 3.63 Å), −0.01 (4 at 6.35 Å), −0.03 (2 at 6.53 Å), +0.19 (2 at 7.27 Å), +0.01 (8 at 7.31 Å), −0.01 (4 at 7.47 Å).", "All of one atom's couplings add up to: Pu +8.94 meV.", "Cooled in UppASD, the model ends in a spiral or canted state, 0.11 meV per spin below this order. That gain is 2.4% of the cooled state's energy. In that state the Pu–Pu pairs at 6.53 Å that are parallel in this order have a mean cosine of −1.00, and the Pu–Pu pairs at 7.47 Å that are parallel in this order have a mean cosine of −1.00.", "In a classical Monte Carlo (UppASD) the cooled state orders at 4.2 K, against 35 K in mean field. That state isn't the collinear order that was calculated. Its couplings of over a twentieth of the strongest join the spins only into chains. The Monte Carlo's figure then rests on what little holds the order together, and on the shape of the sample that was simulated, so it isn't given as a value. Whether and where the real crystal orders would also depend on quantum fluctuations and on the anisotropy, which is left out. The Curie–Weiss temperature is +35 K for these classical spins.", "The remaining notes are on the crystal's structure and ground state.", "The ground state's moments on plutonium are the spins alone, without the orbital moments that spin–orbit coupling brings. The real moments on plutonium, and their order, may be quite different, or they may vanish.", "The magnetic order is undecided, since the lowest states are too close to rank with confidence.", "An order of the f orbitals strains the crystal by up to 0.6% and shifts atoms by up to 0.09 Å, which is averaged out in the structure that is given."]}, "run_times": {"this_property": ["r²SCAN+U single point, 10 runs (14 atoms, 72 k-points, spin-polarised): 89 s to 1.9 min each on 4 vCPUs (Intel Xeon), summing to 17 min.", "r²SCAN+U single point, 8 runs (28 atoms, spin-polarised): from 51 s to 83 s (both of those: 36 k-points) on 16 vCPUs (Intel Xeon), summing to 8.6 min.", "UppASD, classical Heisenberg Monte Carlo temperature scan with the model's ground state (1 spin and 11 couplings per cell, supercells of some thousands of spins): 61 s on 16 vCPUs (Intel Xeon).", "Together these used 3.7 vCPU-hours."]}}